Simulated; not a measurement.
{"formula": "SrCuIrO5", "space_group": "C2/c", "property": "magnetic moments under pressure", "method": {"name": "r²SCAN, from cells of slightly less and more volume with the shape and atoms relaxed, at 0 K", "program": "dft", "known_error": "In our tests of r²SCAN on three strongly magnetic metals, the net moment's fall with pressure was within 12% of the measured one in two of them, but three times too small in YFe₂, and in 29 crystals whose d ln m/d ln V was 1 or more, another meta-GGA found no magnetic order in half, and typically differed by a factor of two in the rest."}, "notes": ["The values leave out spin–orbit coupling.", "The remaining notes are on the crystal's structure and ground state.", "r²SCAN binds monovalent Cu in oxides too weakly against divalent Cu and the metal, by about 0.1 eV for each Cu atom in our test against measurement. So it makes Cu₂O unstable against CuO and Cu, though the real one is stable.", "Without a U, r²SCAN can turn an insulating oxide or halide with moments into a metal.", "The magnetic orders were compared without spin–orbit coupling, which is strong on Ir, and can change which is lowest.", "r²SCAN can give a metal moments that are too large, or that the real one lacks, and can choose the wrong order."], "caution": "Some of these results are doubtful; see the notes after them.", "values": {"log_moment_slope_with_log_volume": null, "hydrostatic_bulk_modulus_GPa": 102}, "structure": {"cell": {"a": 6.293, "b": 9.405, "c": 7.209, "beta": 108.37}, "sites": [["Sr", "4e", 0, 0.3402, 0.25], ["Cu", "4e", 0, 0.6829, 0.25], ["Ir", "4a", 0, 0, 0], ["O", "4e", 0, 0.0743, 0.25], ["O", "8f", 0.0873, 0.1882, 0.5919], ["O", "8f", 0.19, 0.4459, 0.9436]], "relaxed_in": "r²SCAN", "starting_structure": "a calculated one from the Alexandria database"}, "ground_state": {"method": "r²SCAN", "program": "dft", "energy_above_hull_meV_per_atom": 62, "magnetic_order": "antiferromagnetic"}, "notes_on_the_results": {"notes": ["With 2% less and more volume (steps of 0.02 in ln V), and the shape and atoms relaxed, in the same magnetic order, the pressure changes by +2.15 and −1.93 GPa, which is a bulk modulus of 102 GPa. Each 1% of volume changes a by 0.59%, b by 0.24% and c by 0.35%, and the angles too.", "The integral of the spin density's size, which is 0.37 μB per atom, changes by −2.71% when squeezed and by +1.40% when stretched. Those make no single slope, as where the spin state changes. The squeezed side alone gives a d ln m/d ln V of 1.35 and the stretched side 0.70, and neither counts as a result.", "Its elastic constants didn't settle whether the structure is mechanically stable, and these results are for it with its symmetry kept.", "The remaining notes are on the crystal's structure and ground state.", "Spin–orbit coupling takes the ground state's density of states at the Fermi level from 0.17 to 0.28 per eV per atom."]}, "run_times": {"this_property": ["r²SCAN relaxation in a fixed cell, 9 runs (32 atoms, 224 k-points, spin-polarised): from 73 s (3 steps) to 2.2 min (5 steps) on 16 vCPUs (AMD EPYC), summing to 15 min."]}}